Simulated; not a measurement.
{"fragment": "H", "formula": "H", "covered_by": "Si*, 9 in the cell, or 5.9 a nm²", "face": "TaSi₂(10-12)", "about": "Part of a network of reactions for the thermal atomic layer deposition of TaSi2 on itself. The slab was cut from the crystal at rev-vdW-DF2's lattice (a = 4.800, c = 6.586 Å), and is 7.6 Å thick, with its lowest 52% of atoms held and Si outermost. In rev-vdW-DF2 it had the lowest surface energy of 24 endings of 6 low-index faces that aren't polar, each in its smallest cell, at chemical potentials midway between those of the film's equilibria with its two neighbouring solids. In rev-vdW-DF2's tests of this slab with Cl, CO and an adatom, a finer k-mesh than the energies' moved an energy of adsorption by up to 0.009 eV (0.6%), a wider cell (where the site was the same) by 0.01 eV (0.7%), and more held layers by 0.06 eV (3.8%), where the percentages are of those energies' mean size.", "method": "Plane-wave PAW DFT in our DFT code. rev-vdW-DF2 made the structures and vibrations, from starts that learned potentials proposed, and r²SCAN+rVV10, optB88-vdW and RPBE are single points on those structures. optB88-vdW is close kin to rev-vdW-DF2, so their agreement shows little. RPBE has no dispersion, so it binds large fragments too weakly, to the slab and to each other. A star marks what is adsorbed. Energies are electronic, with no zero-point energy unless they say so. PET-MAD ran with D3 dispersion. The slab is Ta27Si60, with its lowest 45 atoms held, in a cell of 1.53 nm² by 22.5 Å, with a dipole correction. Its k-mesh is 2×2 shifted for structures and 3×3 shifted for energies, which are extrapolated from a Gaussian smearing of 0.2 eV. Each energy had a search for lower electronic states. rev-vdW-DF2's also tested for a magnet, and the other methods have spin only where it found one. In a bond or a structure the slab's atoms are marked (s) and the layer's (l), and z is from the slab's highest atom under the layer alone. Atoms count as bonded within 1.22 times the sum of their covalent radii plus 0.1 Å, and hollows of different stacking aren't told apart. Wavenumbers are with the slab held still, so by the reduced mass the stretch of a bond to one of its atoms is too low, by up to about half where that atom is much the lighter. The layer is held still too, so the stretch of a heavy atom's bond to one of its light atoms can be several times too low. The layer serves as the surface. Its atoms stay near their places in the lowest arrangement found in which all touch the slab, and none of the slab's moves by over about 1.8 Å. Each energy is taken against that layer alone. Whatever the equation names is added to the whole layer. Whether such a layer would form, or last at a process's temperature, isn't tested here.", "the_layer_alone_in_rev-vdW-DF2": {"copies_by_their_bonds": {"Si to 2 Si and 2 Ta": 3, "Si to 2 Si and 1 Ta": 2, "Si to 3 Si and 1 Ta": 2, "Si to 1 Si and 2 Ta": 1, "Si to 3 Si and 2 Ta": 1}, "contacts_of_bonding_length_between_copies": {"Si–Si": 8}}, "known_errors": ["Against 9 binding energies of H, O and small molecules on Ru, Rh and Ir, derived from measurements, the mean absolute error was 0.33 eV (29% of the mean size) in rev-vdW-DF2, 0.49 (43%) in r²SCAN+rVV10, 0.33 (29%) in optB88-vdW and 0.29 (25%) in RPBE. In rev-vdW-DF2, all of them were too strong. RPBE's error is mostly that of NH₃ and two alkanes, which it binds too weakly or not at all. In rev-vdW-DF2, 7 differences between them of over 0.2 eV (0.61 on average) were 25% off, and 100% had the right sign. So rev-vdW-DF2 missed our pass mark (0.2 eV and 25%, with differences under 50% off and 85% right in sign). Trends between faces are barely tested. No measured case had a halogen, a precursor or a large ligand, or was on Mo or a compound.", "That check is of clean faces. Among spectators only two values were checked, water's binding among O on Ru and CO's barrier to burning among O on Rh (with 0.44 of a layer, against the measured 0.5), and the mean absolute error was 0.18 eV (20% of the mean size) in rev-vdW-DF2, 0.33 (37%) in r²SCAN+rVV10, 0.18 (21%) in optB88-vdW and 0.27 (30%) in RPBE. These are too few for a pass.", "A lower arrangement may exist. A fragment that is no step's reactant has seldom had such a start.", "Of 161 random states and tops on covered faces, a search twice as long from another seed found one lower by over 0.1 eV for 29 (18%), by 1.12 eV at most, and only a higher one for 25. It found one for 1 of the 2 that had none.", "In 14 random cases with no spin in the narrower cells, VASP's r²SCAN+rVV10 gave the saddles' heights over their two ends within 0.008 eV of this program's on average (1.0% of their mean size), and 0.04 eV at worst."], "search": "The learned potential PET-MAD relaxed 32 starts. Another learned potential relaxed the lowest again, with more starts. DFT relaxed 4 of the proposed structures.", "reaction": "0.5 H2(g) → H*", "its_energy_eV": {"covered": {"rev-vdW-DF2": -0.32, "r²SCAN+rVV10": -0.43, "optB88-vdW": -0.31, "RPBE": -0.25, "range": "0.18 eV, 55% of their mean size (0.12 eV without RPBE)", "signs": "agree"}, "clean": {"rev-vdW-DF2": -0.36, "r²SCAN+rVV10": -0.46, "optB88-vdW": -0.33, "RPBE": -0.22}}, "rise_from_the_clean_face_eV": {"rev-vdW-DF2": 0.03, "r²SCAN+rVV10": 0.03, "optB88-vdW": 0.02, "RPBE": -0.03, "range": "0.06 eV, of values near zero (0.01 eV without RPBE)", "signs": "too near zero to tell"}, "in_rev-vdW-DF2": {"bonded": "H to 1 Si", "bonded_on_the_clean_face": "H to 1 Si and 1 Ta", "bonds_to_the_slab_Å": {"H1–Si(l)": [1.5]}, "bader_charge_e": -0.61, "work_function_eV": {"the_layer_alone": 4.92, "with_it": 4.87}, "wavenumbers_cm-1": "469 553 2050", "structure_Å": "H1 0.00 0.00 2.25; Si(l) -0.05 -0.22 0.77"}, "run_times": ["a search for a fragment's layers with the learned potential PET-MAD (120 atoms): 3,167 s on 16 vCPUs (AMD EPYC).", "anneals by molecular dynamics, and relaxations with a learned potential, and not DFT (96 atoms): 132 s on one shared H100.", "relaxations with a learned potential, and not DFT, 2 runs (96 to 97 atoms): 1 to 3 s each on one shared H100.", "rev-vdW-DF2 relaxation of a slab in our DFT code, 9 runs (96 to 97 atoms): 66 to 555 s each on 16 vCPUs (AMD EPYC, Intel Xeon).", "rev-vdW-DF2 single point on a slab in our DFT code, with a search for lower electronic states, 3 runs (96 to 97 atoms): 66 to 474 s each on 16 vCPUs (AMD EPYC, Intel Xeon).", "a search for a fragment's poses with the learned potential PET-MAD (97 atoms): 104 s on 16 vCPUs (AMD EPYC).", "r²SCAN+rVV10 single point on a slab in our DFT code, with a search for lower electronic states, 2 runs (96 to 97 atoms): 143 to 185 s each on 16 vCPUs (AMD EPYC).", "optB88-vdW single point on a slab in our DFT code, with a search for lower electronic states, 2 runs (96 to 97 atoms): 51 to 67 s each on 16 vCPUs (AMD EPYC).", "RPBE single point on a slab in our DFT code, with a search for lower electronic states, 2 runs (96 to 97 atoms): 42 to 55 s each on 16 vCPUs (AMD EPYC).", "rev-vdW-DF2 force constants of an adsorbate by finite differences in our DFT code (97 atoms): 236 s on 16 vCPUs (Intel Xeon)."]}